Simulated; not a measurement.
{"formula": "C7H12Cl3NO4", "space_group": "P-1", "property": "relaxed structure and formation energy", "method": {"name": "r²SCAN+rVV10", "program": "dft", "known_error": "On molecular and organic crystals with hydrogen in our tests, none with a Hubbard U, it put 14 formation energies 0.1 eV per atom below their measured enthalpies, and made volumes 5% too small, on average. Its competing phases and elements may have used any of our builds. Put on one zero, their energies agreed within 0.13 meV per atom in nine of ten, but about one magnetic run in fifty ended in another state."}, "notes": ["The hull is built from a list of measured and predicted phases of these elements, in the same method. Most of those were relaxed by a learned potential and then loosely by DFT, which in a few left the potential's cell as it was.", "The formation energy leaves out zero-point energy, which matters with so much hydrogen, and in our tests those of compounds rich in N–H bonds lay 0.06 to 0.19 eV per atom below their measured enthalpies.", "The cohesive energy is relative to free atoms, and not to free molecules.", "An organic compound can lie far above the hull and still keep, since its bonds change only over high barriers.", "The groups are judged by their atoms' distances, and leave out bonds to metals.", "A label such as C1 counts that element's sites, in the structure's order.", "The formation energy is relative to graphite, H₂ molecules, O₂ molecules, N₂ molecules and Cl₂ molecules.", "Our list of phases has no other structure of this formula, so none was compared.", "In a crystal of molecules, the gap in r²SCAN+rVV10 was typically 35 to 45% narrower than by G₀W₀ in our tests."], "structure": {"cell": {"a": 7.154, "b": 8.281, "c": 10.054, "alpha": 108.04, "beta": 97.07, "gamma": 95.13}, "sites": [["C", "2i", 0.016, 0.2039, 0.3299], ["C", "2i", 0.0762, 0.7833, 0.539], ["C", "2i", 0.111, 0.042, 0.2849], ["C", "2i", 0.1274, 0.7828, 0.7928], ["C", "2i", 0.2664, 0.9456, 0.8619], ["C", "2i", 0.3127, 0.654, 0.1566], ["C", "2i", 0.4885, 0.6123, 0.2446], ["H", "2i", 0.0323, 0.2234, 0.5496], ["H", "2i", 0.0071, 0.9266, 0.256], ["H", "2i", 0.0504, 0.3723, 0.1298], ["H", "2i", 0.0601, 0.1625, 0.0574], ["H", "2i", 0.1242, 0.316, 0.356], ["H", "2i", 0.1322, 0.7544, 0.9903], ["H", "2i", 0.1475, 0.669, 0.5082], ["H", "2i", 0.186, 0.035, 0.1956], ["H", "2i", 0.1815, 0.8945, 0.5568], ["H", "2i", 0.2147, 0.0374, 0.3721], ["H", "2i", 0.2067, 0.6761, 0.7534], ["H", "2i", 0.4891, 0.0727, 0.8369], ["O", "2i", 0.1548, 0.5778, 0.1526], ["O", "2i", 0.2474, 0.0522, 0.9729], ["O", "2i", 0.3497, 0.7679, 0.1017], ["O", "2i", 0.4027, 0.9601, 0.7892], ["N", "2i", 0.0293, 0.7487, 0.9053], ["Cl", "2i", 0.302, 0.376, 0.8328], ["Cl", "2i", 0.4461, 0.4072, 0.263], ["Cl", "2i", 0.4774, 0.227, 0.5844]], "relaxed_in": "r²SCAN+rVV10", "before_relaxation": {"source": "a measured one from the Crystallography Open Database", "space_group": "P-1", "cell": {"a": 7.238, "b": 8.415, "c": 10.303, "alpha": 106.5, "beta": 97.5, "gamma": 95.8}, "sites": [["C", "2i", 0.0052, 0.2166, 0.3217], ["C", "2i", 0.0915, 0.7638, 0.5522], ["C", "2i", 0.1044, 0.0618, 0.292], ["C", "2i", 0.133, 0.7808, 0.8035], ["C", "2i", 0.2641, 0.9455, 0.8681], ["C", "2i", 0.3154, 0.6542, 0.1581], ["C", "2i", 0.488, 0.6167, 0.2459], ["H", "2i", 0.002, 0.252, 0.53], ["H", "2i", 0.016, 0.963, 0.276], ["H", "2i", 0.033, 0.347, 0.115], ["H", "2i", 0.042, 0.172, 0.0575], ["H", "2i", 0.101, 0.319, 0.341], ["H", "2i", 0.116, 0.751, 0.984], ["H", "2i", 0.16, 0.669, 0.535], ["H", "2i", 0.169, 0.044, 0.212], ["H", "2i", 0.182, 0.86, 0.565], ["H", "2i", 0.195, 0.062, 0.369], ["H", "2i", 0.206, 0.692, 0.7769], ["H", "2i", 0.475, 0.059, 0.835], ["O", "2i", 0.1614, 0.5717, 0.1489], ["O", "2i", 0.2376, 0.0499, 0.97], ["O", "2i", 0.3496, 0.7707, 0.1073], ["O", "2i", 0.4029, 0.9598, 0.7998], ["N", "2i", 0.031, 0.7481, 0.9127], ["Cl", "2i", 0.3054, 0.3711, 0.8287], ["Cl", "2i", 0.4476, 0.4177, 0.2689], ["Cl", "2i", 0.4775, 0.2266, 0.5926]]}}, "values": {"formation_energy_eV_per_atom": -0.503, "energy_above_hull_meV_per_atom": 210, "cohesive_energy_eV_per_atom": 4.29, "band_gap_eV": 4.6, "gap_is_direct": true, "least_direct_gap_eV": 4.6, "density_g_per_cm3": 1.67, "volume_Å3_per_atom": 10.31, "magnetic_order": "none", "covalent_groups_of_non_metals_per_formula_unit": {"C5H12NO2": 1, "C2Cl3O2": 1}, "dimensions_of_bonding": 0, "is_polar": false, "nearest_neighbours_Å": {"H–O": 1.01, "H–N": 1.03, "C–H": 1.09, "C–O": 1.22, "C–C": 1.52, "C–Cl": 1.77}, "neighbours": {"C1": "1 H at 1.10 Å and 3 C (1 at 1.52, 1 at 1.53 and 1 at 1.54 Å)", "C2 and C3": "3 H at 1.09 Å and 1 C at 1.52 to 1.53 Å", "C4": "1 H at 1.09 Å, 1 N at 1.49 Å and 2 C at 1.52 and 1.54 Å", "C5 and C6": "2 O at 1.22 to 1.31 Å (125 to 127° apart) and 1 C at 1.52 to 1.57 Å", "C7": "1 C at 1.57 Å and 3 Cl (1 at 1.77, 1 at 1.78 and 1 at 1.79 Å)", "H1, H2, H5, H7, H8, H9, H10 and H11": "1 C at 1.09 to 1.10 Å", "H3": "1 N at 1.04 Å, facing 1 O at 1.73 Å (N–H···O 167°)", "H4 and H6": "1 N at 1.03 to 1.04 Å, facing 1 O at 1.78 to 1.84 Å (N–H···O 164°)", "H12": "1 O at 1.01 Å, facing 1 O at 1.58 Å (O–H···O 170°)", "O1, O2 and O3": "1 C at 1.22 to 1.26 Å", "O4": "1 H at 1.01 Å and 1 C at 1.31 Å", "N": "3 H (1 at 1.03 and 2 at 1.04 Å) and 1 C at 1.49 Å", "Cl1, Cl2 and Cl3": "1 C at 1.77 to 1.79 Å"}, "lowest_mixture_of_other_formulas": [{"formula": "(H3O)Cl", "space_group": "R3m", "share_of_atoms": 0.278, "formation_energy_eV_per_atom": -0.969, "structure_is_from": "the Materials Project"}, {"formula": "C", "share_of_atoms": 0.241}, {"formula": "NH4Cl", "space_group": "P-43m", "share_of_atoms": 0.222, "formation_energy_eV_per_atom": -0.706, "structure_is_from": "the Materials Project"}, {"formula": "(H3O)Cl·2H2O", "space_group": "Cc", "share_of_atoms": 0.204, "formation_energy_eV_per_atom": -1.036, "structure_is_from": "the Materials Project"}, {"formula": "CO2", "space_group": "Pa-3", "share_of_atoms": 0.056, "formation_energy_eV_per_atom": -1.384, "structure_is_from": "the Materials Project"}], "energy_above_that_mixture_meV_per_atom": 210}, "measured": ["Measured at 123 K: a = 7.238 Å, b = 8.415 Å, c = 10.303 Å, α = 106.50°, β = 97.50° and γ = 95.80° (Rajagopal et al., Acta Crystallographica E, 2002; COD 2200884). The relaxed volume is 5.7% smaller. In the measured cell, the relaxed fractional coordinates put every atom but H within 0.27 Å of its measured place, and every H within 0.42 Å. A measured place of H is often rough, above all where it was found with X-rays, which hardly see H and put it too near the atom that it is bonded to."], "notes_on_the_results": {"notes": ["DFT reaches this structure both by itself and after a learned potential has taken the relaxation's first steps. No distortion of lower symmetry was looked for, except any that an order of spins or orbitals brings, so the crystal may be unstable against one.", "Its volume ends 6% smaller than in the measured structure from which it began. The calculation leaves out thermal and zero-point expansion.", "The strongest bonds, judged by their lengths, form separate C₅H₁₂O₂N and C₂O₂Cl₃ groups, and the shortest contact between those is H–O at 1.58 Å. Between atoms other than H it is O–O at 2.59 Å.", "No moments survive from a start with parallel spins.", "The band gap is direct, at the zone-boundary point k = (0.5, 0, −0.5). The valence bands are as high at the zone-boundary point k = (0.5, 0, 0), to within 0.01 eV. Here k is in the reciprocal axes of the conventional cell."]}, "run_times": {"relaxation_and_ground_state": ["The learned potential PET-MAD, first guess at the structure, which DFT may not use (54 atoms): 32 s on 4 vCPUs (AMD EPYC).", "r²SCAN+rVV10 single point, 2 runs (54 atoms, 18 k-points, spin-polarised): 11 to 13 s each on 16 vCPUs (Intel Xeon).", "r²SCAN+rVV10 relaxation, 4 runs (54 atoms): from 11 s (24 k-points, 2 steps) to 50 s (18 k-points, 16 steps) on 16 vCPUs (Intel Xeon), summing to 1.8 min.", "r²SCAN+rVV10 single point with band energies, 3 runs (54 atoms, 24 k-points): from 16 s (bands at 30 k-points) to 35 s (bands at 45 k-points) on 16 vCPUs (Intel Xeon), summing to 71 s.", "Together these used 56 vCPU-minutes."]}}